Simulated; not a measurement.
{"formula": "Cu5Au2Zn", "space_group": "I4/mmm", "property": "orbital make-up of the electronic states", "method": {"name": "r²SCAN, with Löwdin's projections of the states", "program": "our DFT code", "known_error": "In our tests on 61 crystals, our DFT code and VASP agreed within 0.05 eV on a centre and 1 point on a share nine times in ten, but another choice of orbitals often changes a share by 10 to 60% of itself, and typically moves a centre by 0.1 eV, or by 0.3 for an early metal's d and 0.7 for a metal's p."}, "notes": ["Our DFT code projects the states on free atoms' orbitals, made orthogonal by Löwdin's method, and our own script averages over energy, so counts and shares are approximate.", "A shell's centre is the mean energy of the middle 80% of its filled states, over all its element's atoms, and its marks are the means around their 10% and 90% points. Its count includes its share of the bonds, so a formally empty shell has one too.", "In our tests against measurement (in arXiv:1505.05245 and arXiv:2007.11150), r²SCAN put the d states of Zn and Cd 1.6 to 3.2 eV too high.", "Energies are from the Fermi level, and states are counted down to −12 eV, or −17 for Zn 3d. A shell may have gaps between its marks, so its centre is a mean and needn't be a level. Weight in a distant band can pull a mark far out, and the centre too.", "Densities of states are of both spins, and are converged to about 5%, except beside narrow peaks and in dips. Those at the Fermi level are averaged over about 0.1 eV, so beside a steep edge they take in its tail.", "These states are calculated without spin–orbit coupling, which would split Au 5d."], "caution": "Some of these results are doubtful; see the notes after them.", "structure": {"cell": {"a": 4.265, "c": 11.632}, "sites": [["Cu", "2a", 0, 0, 0], ["Cu", "8g", 0, 0.5, 0.1126], ["Au", "4e", 0, 0, 0.2489], ["Zn", "2b", 0, 0, 0.5]], "relaxed_in": "r²SCAN", "starting_structure": "a calculated one from the Alexandria database"}, "values": {"filled_shells": {"Cu 3d": {"electrons_per_atom": 9.8, "centre_eV": -2.89, "lower_mark_eV": -4.6, "upper_mark_eV": -2.0}, "Au 5d": {"electrons_per_atom": 9.8, "centre_eV": -4.86, "lower_mark_eV": -6.4, "upper_mark_eV": -2.4}, "Zn 3d": {"electrons_per_atom": 10.0, "centre_eV": -7.69, "lower_mark_eV": -7.8, "upper_mark_eV": -7.0}}, "states_at_the_fermi_level_per_eV_per_atom": 0.28, "mean_states_per_eV_per_atom_in_ranges_from_the_fermi_level": {"−1.5 to 0 eV": 0.32, "−0.3 to 0 eV": 0.29, "0 to 0.3 eV": 0.27, "0 to 1.5 eV": 0.25}, "shares_at_the_fermi_level_percent": {"Cu 3d": 21, "Au 5d": 7, "the rest": 71}, "states_at_the_fermi_level_per_eV_per_atom_of_its_element": {"Cu 3d": 0.096, "Au 5d": 0.08, "Zn 3d": 0.008}}, "ground_state": {"method": "r²SCAN", "program": "our DFT code", "energy_above_hull_meV_per_atom": 35, "magnetic_order": "none"}, "notes_on_the_results": {"notes": ["Within 1.5 eV of the Fermi level the density of states, per eV and atom and averaged over about 0.1 eV, is highest (0.39) at the lower end of that range. Within 1.5 eV of the Fermi level it is lowest (0.22) at the upper end of that range.", "The rest of the states lies in shells that aren't named, such as most elements' outer s, or in no orbital, as between the atoms. At the Fermi level it is so large that the named shells are a poor description. Most metals' empty p shells aren't projected on, so their neighbours' counts and shares take in part of that weight.", "The remaining notes are on the crystal's structure and ground state.", "The crystal's relaxation moved far from the starting structure."]}, "run_times": {"this_property": ["Our DFT code, r²SCAN single point with density of states (8 atoms, 9×9×9 k-mesh, 16×16×16 k-mesh for the density of states): 29 s on 16 vCPUs (Intel Xeon)."]}}